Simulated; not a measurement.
{"formula": "Ga2GeO5", "space_group": "Cmcm", "property": "elastic stiffness", "method": {"name": "r²SCAN, from the stresses under strains of about 1% with the atoms relaxed, at 0 K", "program": "dft", "known_error": "In our tests of r²SCAN on semiconductors and insulators without moments, the bulk modulus was typically 6% from the measured one (167 crystals), and the shear modulus 4%, mostly too high (57)."}, "notes": ["The constants are the independent ones, in Voigt's notation, with x along a and y in the plane of a and b.", "The first three moduli are a polycrystal's, as Hill's means of Reuss's and Voigt's bounds, and they give the sound speeds and the Debye temperature. The hydrostatic bulk modulus is a single crystal's, in the limit of zero pressure. The minimum conductivity is Cahill's estimate of what vibrations alone would carry in the same solid fully disordered, at high temperature, and isn't the crystal's.", "An elastically stable crystal can still have unstable vibrations.", "The remaining notes are on the crystal's structure and ground state.", "The gap in r²SCAN is typically 20 to 30% too narrow, by our tests."], "structure": {"cell": {"a": 3.65, "b": 9.767, "c": 9.594}, "sites": [["Ga", "8f", 0, 0.133, 0.0678], ["Ge", "4c", 0, 0.8149, 0.25], ["O", "4c", 0, 0.2566, 0.25], ["O", "8f", 0, 0.0549, 0.6157], ["O", "8f", 0, 0.3112, 0.589]], "relaxed_in": "r²SCAN", "starting_structure": "a calculated one from the Alexandria database"}, "values": {"bulk_modulus_GPa": 208, "shear_modulus_GPa": 81.2, "young_modulus_GPa": 215, "poisson_ratio": 0.33, "elastically_stable": true, "elastic_constants_GPa": {"C11": 302, "C12": 166, "C13": 184, "C22": 335, "C23": 95.0, "C33": 350, "C44": 61.9, "C55": 121, "C66": 66.0}, "density_g_per_cm3": 5.67, "hydrostatic_bulk_modulus_GPa": 207, "bulk_modulus_bounds_GPa": [207, 209], "shear_modulus_bounds_GPa": [76.5, 85.8], "universal_anisotropy_index": 0.62, "bulk_over_shear_modulus": 2.56, "young_moduli_along_x_y_z_GPa": [162, 243, 237], "linear_compressibilities_along_x_y_z_per_TPa": [1.23, 1.9, 1.7], "longitudinal_sound_speed_km_per_s": 7.47, "transverse_sound_speed_km_per_s": 3.78, "mean_sound_speed_km_per_s": 4.24, "debye_temperature_K": 573, "minimum_lattice_thermal_conductivity_W_per_m_K": 1.7}, "measured": ["Measured on Ga2GeO5 (Pnnm): density 4.98 g/cm³."], "ground_state": {"method": "r²SCAN", "program": "dft", "energy_above_hull_meV_per_atom": 56, "magnetic_order": "none"}, "run_times": {"this_property": ["r²SCAN relaxation in a fixed cell for the elastic constants, 7 runs (16 atoms, 108 k-points): from 9 s (2 steps) to 16 s (5 steps) on 16 vCPUs (AMD EPYC), summing to 85 s."]}}